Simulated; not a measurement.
{"formula": "AlVO4", "space_group": "P6_3mc", "property": "dielectric response", "method": {"name": "r²SCAN perturbation theory, at 0 K", "program": "dft"}, "notes": ["The indices and the reflectance, at normal incidence, hold well below the gap and above the vibrations, and the polarisability is by Clausius and Mossotti's relation. A single permittivity is a mean over directions, and the single index and the reflectance follow from the mean electronic permittivity. The principal indices are listed lowest first, and the birefringence is their spread.", "Tensors have x along a and y in the plane of a and b, and a Born tensor is that of the atom at its site's listed position, with a row for each direction of the field. An element's sites are numbered in the structure's order.", "The listed frequencies are harmonic, at Γ and transverse, with each degenerate set given once, and a negative one is imaginary. Stability away from Γ wasn't calculated.", "The remaining notes are on the crystal's structure and ground state.", "In our tests on thirteen oxides of pentavalent V, the gap in r²SCAN was from 13% narrower than the measured one to 30% wider, and more often wider."], "caution": "Some of these results are doubtful; see the notes after them.", "structure": {"cell": {"a": 5.624, "c": 9.169}, "sites": [["Al", "2b", "1/3", "2/3", 0], ["V", "2b", "1/3", "2/3", 0.3754], ["O", "2b", "1/3", "2/3", 0.1903], ["O", "6c", 0.4977, 0.5023, 0.4369]], "relaxed_in": "r²SCAN", "starting_structure": "a calculated one from the Open Quantum Materials Database"}, "values": {"static_permittivity": null, "electronic_permittivity": 2.44, "ionic_permittivity": null, "refractive_index": 1.56, "principal_refractive_indices": [1.562, 1.562, 1.566], "birefringence": 0.004, "reflectance_below_the_gap": 0.048, "electronic_polarisability_Å3_per_formula_unit": 9.74, "static_permittivity_tensor": null, "electronic_permittivity_tensor": [[2.44, 0, 0], [0, 2.44, 0], [0, 0, 2.45]], "born_charges_e": [{"site": "Al", "mean": 3.82, "tensor": [[3.82, 0, 0], [0, 3.82, 0], [0, 0, 3.83]]}, {"site": "V", "mean": 3.77, "tensor": [[3.76, 0, 0], [0, 3.76, 0], [0, 0, 3.78]]}, {"site": "O1", "mean": -1.91, "tensor": [[-0.79, 0, 0], [0, -0.79, 0], [0, 0, -4.13]]}, {"site": "O2", "mean": -1.89, "tensor": [[-3.01, 1.29, -0.89], [1.29, -1.52, 0.52], [-0.91, 0.52, -1.16]]}], "infrared_active_frequencies_cm-1": [-17, 321, 359, 361, 560, 560, 914, 916, 1055], "permittivity_that_each_adds": null, "other_optical_frequencies_cm-1": [-20, -16, -11, 198, 253, 274, 334, 342, 545, 566, 913, 1070, 1077], "highest_polar_longitudinal_frequency_cm-1": 1083}, "ground_state": {"method": "r²SCAN", "program": "dft", "energy_above_hull_meV_per_atom": 39, "magnetic_order": "none"}, "notes_on_the_results": {"notes": ["The static permittivity is too unsure to count as a result. A polar vibration, at 17i cm⁻¹, is too near zero to tell whether the crystal would distort, since for such a vibration a real frequency under 32 cm⁻¹ can't be told from an imaginary one. From the electrons and the real vibrations alone, the static permittivity would be 4.23 in the plane of a and b and 4.27 along c, with a mean of 4.24.", "The lowest optical vibration's kinetic energy is 100% O, and the highest one's 92% O.", "By site, the lowest vibration's kinetic energy is 100% O2.", "The remaining notes are on the crystal's structure and ground state.", "The crystal lies 39 meV per atom above another structure of this formula, one from the Materials Project in space group P-1."], "on_the_method": {"known_error": "In our tests against measurements, in r²SCAN, electronic permittivities under 5, in transition metals' compounds, were typically 10% off (4 crystals)."}}, "run_times": {"this_property": ["r²SCAN DFPT Γ-point phonons, permittivity and Born charges with their ground state (12 atoms, 48 k-points, further k-points of its own for the field's response): 21 s on 16 vCPUs (AMD EPYC)."]}}